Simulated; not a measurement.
{"material": "amorphous SiO₂/largely crystalline HfO₂ with an oxide layer of 50% Dy and 50% La", "family": "dipole layers between amorphous silica and largely crystalline hafnia", "design": {"dopant": "La", "codopant": "Dy", "share": 50}, "added_cations_1e14_per_cm2": {"Dy": 3.63, "La": 3.63}, "method": "Learned potentials made this structure. NEP89 quenched the two films, and PET-MAD relaxed them, and then, with every mass set to 25 u, melted the middle of the stack at 5000 K, held it at 3200 K for 4.5 ps, cooled it to 1400 K in 9 ps and then to 100 K, and relaxed it. r²SCAN in our DFT code at 500 eV (PAW, Γ point, dipole correction) then relaxed it for up to 12 steps, towards 0.12 eV/Å. Atoms tagged 0 stayed where the potentials put them, and those tagged 2 moved as one body. The undoped stacks' and crystalline oxides' values were calculated beforehand in our DFT code, with the same PAW files. A threshold shift is the vacuum step of a blank, which is the same stack with a layer of HfO₂, less this stack's. The learned potential is poor for open 4f shells, so it melted Y in place of Dy, and only the DFT relaxation tells the two apart. There Dy is trivalent, with its 4f electrons held in the core, so their levels are left out of the gap.", "check_against_measurements": "This method missed its check: for six elements, differences between mean shifts were 0.32 V off, where 0.25 was allowed and predicting no change gives 0.44. That supports a large change's direction, and not its size. The other quantities are unchecked. Measured with Dy alone, in other stacks: about −0.25 V from a 1 nm cap, of which an unknown share reached the interface (Van Elshocht et al., Journal of Vacuum Science and Technology B 27, 209, 2009).", "limits": "There is no silicon channel, gate metal or fixed charge, and the layer was put at the interface by hand. The potentials have no explicit long-range electrostatics. PET-MAD's energies favour large dipoles more than r²SCAN's do, so it probably exaggerates differences between layers. The slab's free faces can set its gap. The melt's height is fixed by an assumed volume for each oxide, which the added thickness mostly repeats.", "note": "This is one small glass. Its step scatters from glass to glass by 0.6 to 1.2 V, depending on the layer, so only the mean of many is a prediction. A state's shares are as our DFT code divides it among the atoms, and another division would give other shares.", "caution": "Some of these results are doubtful; see the notes after them.", "zero_of_the_shifts": "The blank only adds HfO₂ to HfO₂, which should shift nothing, yet its vacuum step lies 0.26 ± 0.05 V from that of the stack with no layer, for an unknown cause. So the zero of these shifts is unsure by about that much, and those from the blank were mostly more negative than the measured ones.", "threshold_shift_of_all_cells_V": {"mean": -0.479, "standard_error": 0.073, "cells": 128, "mean_from_the_stack_with_no_layer": -0.215}, "r2SCAN": {"vacuum_step_hafnia_less_silica_eV": 0.162, "slab_gap_eV": 3.666, "highest_filled_state_shares": {"O": 0.95, "Si": 0.0, "Hf": 0.05, "Dy": 0.0, "La": 0.0}, "lowest_empty_state_shares": {"O": 0.61, "Si": 0.17, "Hf": 0.03, "Dy": 0.05, "La": 0.14}, "threshold_shift_V": -1.987, "largest_force_left_eV_per_angstrom": 0.084, "dopants": {"Dy": {"effective_coordination_number": 4.89, "oxygen_bond_angstrom": 2.225, "share_of_its_oxygens_on_Si": 0.19, "share_of_its_oxygens_on_Hf": 0.76}, "La": {"effective_coordination_number": 5.39, "oxygen_bond_angstrom": 2.425, "share_of_its_oxygens_on_Si": 0.36, "share_of_its_oxygens_on_Hf": 0.59}}, "Si_O_Si_bridges": 44, "oxygens_on_one_Si": 8, "O_O_bonds": 0}, "structure_from_the_learned_potentials": {"cell_angstrom": [10.5, 10.5, 29.0], "elements": "O Si O O O O O O Si Si O O O Si O O O Si O O Si O O O Si Si O Si Si Si Si O O O O O O Si Si O Si O Si O O O O O Si Si O O O Si O O O Si O O Si O Si O O Si Si O O O O O Hf O O O Hf O O O O O O O O O Hf O Hf O O O O O O O Hf O O O O O Hf O Hf O O O Hf O Hf Hf Hf O O O Hf O Hf Hf O O O Hf Hf O Hf O Hf O O Hf O O O Hf O Hf Hf Hf O Hf O O Dy O O O O O La La O Dy O O Dy Dy La O O La O O", "tags": "11000011000111110101000110110001100010001001010111000100100101010110100021211122221122221212212211122111121222221212111121122122212211111212211111111111111111111111", "positions_angstrom": [[8.906, 4.018, 11.937], [0.717, 1.203, 9.082], [7.84, 9.416, 5.523], [8.157, 5.403, 7.312], [1.144, 0.239, 5.769], [3.814, 4.537, 5.51], [0.22, 9.996, 12.428], [6.859, 0.667, 9.569], [5.002, 1.686, 6.045], [2.759, 5.348, 6.473], [5.724, 2.92, 5.299], [8.676, 10.495, 13.871], [4.48, 9.793, 9.675], [10.052, 9.614, 13.994], [4.218, 2.52, 12.874], [10.152, 5.435, 14.301], [7.448, 3.324, 8.82], [9.82, 5.077, 11.116], [1.737, 1.59, 7.892], [4.661, 8.082, 11.657], [8.158, 5.497, 5.684], [0.932, 2.723, 5.571], [3.029, 6.828, 5.891], [9.263, 5.14, 9.594], [0.879, 9.486, 11.032], [9.995, 9.21, 8.575], [10.2, 8.761, 10.134], [1.334, 3.11, 11.135], [6.322, 9.556, 6.089], [4.019, 7.942, 6.507], [8.679, 4.283, 8.362], [5.306, 5.992, 9.873], [6.808, 8.067, 19.033], [1.177, 5.092, 6.371], [6.14, 9.698, 7.707], [0.122, 8.522, 5.526], [3.899, 0.355, 11.85], [4.744, 5.787, 8.369], [5.435, 4.437, 5.754], [9.903, 0.354, 8.624], [5.889, 7.188, 10.909], [5.652, 0.36, 5.428], [0.051, 3.935, 6.149], [0.987, 2.548, 12.612], [9.838, 3.474, 7.544], [5.283, 2.43, 10.287], [8.956, 8.503, 7.562], [1.436, 0.258, 10.179], [3.803, 9.362, 11.089], [6.273, 2.133, 8.998], [4.578, 7.365, 7.943], [5.369, 8.294, 5.675], [9.338, 4.465, 5.195], [0.157, 6.692, 13.389], [8.583, 6.984, 5.284], [2.973, 9.179, 6.416], [0.238, 2.422, 10.066], [1.333, 9.26, 6.373], [5.412, 1.902, 7.59], [2.802, 2.671, 10.648], [9.041, 8.372, 5.941], [1.726, 6.773, 13.246], [1.845, 1.586, 6.272], [2.306, 8.74, 11.209], [5.596, 4.886, 7.316], [4.115, 2.022, 11.364], [6.07, 9.724, 9.285], [3.397, 1.702, 5.862], [0.922, 4.658, 11.037], [3.217, 5.222, 8.055], [0.969, 8.95, 7.93], [6.674, 5.241, 5.055], [6.491, 7.792, 23.519], [7.111, 5.636, 16.242], [10.447, 6.054, 23.892], [4.362, 3.395, 17.67], [2.725, 5.824, 17.24], [9.337, 2.571, 20.356], [2.389, 9.55, 23.939], [5.194, 9.541, 23.888], [2.708, 4.294, 22.115], [10.488, 4.305, 21.929], [3.944, 9.615, 20.3], [3.568, 9.636, 14.768], [2.39, 6.044, 23.933], [7.964, 0.795, 22.128], [6.49, 0.793, 23.515], [7.636, 9.546, 23.945], [0.242, 4.146, 19.714], [10.494, 0.796, 21.932], [5.67, 7.778, 14.804], [10.44, 2.557, 23.883], [2.713, 0.795, 22.124], [9.841, 6.038, 20.079], [5.244, 7.786, 21.93], [7.966, 7.799, 22.134], [2.504, 2.679, 17.604], [5.522, 0.831, 15.059], [7.29, 9.938, 16.624], [5.237, 4.291, 21.922], [2.384, 2.549, 23.934], [2.512, 1.971, 15.537], [7.935, 9.627, 18.51], [9.097, 0.91, 18.292], [3.758, 1.082, 14.278], [10.496, 7.811, 21.939], [1.6, 4.248, 16.522], [7.96, 4.301, 22.122], [3.828, 6.044, 22.406], [7.631, 2.546, 23.934], [9.078, 6.049, 22.418], [1.24, 4.298, 23.512], [5.646, 4.318, 16.213], [5.243, 0.788, 21.927], [9.313, 2.585, 14.453], [5.193, 6.037, 23.884], [4.614, 0.776, 19.55], [4.428, 8.924, 17.477], [5.467, 9.336, 15.871], [0.225, 7.929, 19.652], [5.189, 2.544, 23.881], [1.103, 9.76, 19.21], [3.336, 0.864, 18.01], [1.246, 7.799, 23.522], [1.24, 0.798, 23.517], [3.948, 6.026, 20.408], [3.829, 9.545, 22.411], [7.636, 6.042, 23.943], [9.073, 2.55, 22.409], [4.023, 5.276, 15.463], [10.446, 9.557, 23.903], [3.824, 2.545, 22.404], [3.978, 2.536, 20.254], [4.644, 5.881, 18.026], [9.206, 9.577, 20.293], [7.83, 2.609, 18.807], [9.39, 8.12, 18.153], [6.486, 4.294, 23.51], [10.458, 0.751, 19.8], [9.082, 9.55, 22.423], [2.714, 7.797, 22.127], [4.624, 4.381, 19.588], [1.051, 2.244, 19.003], [6.624, 4.18, 19.362], [4.697, 7.784, 19.409], [6.59, 0.809, 19.156], [6.701, 6.454, 12.032], [1.753, 7.212, 18.569], [7.049, 2.782, 17.032], [0.52, 10.061, 15.168], [9.216, 1.754, 12.35], [2.023, 9.414, 16.912], [9.839, 8.002, 13.955], [3.631, 7.124, 14.262], [2.194, 4.466, 18.96], [6.467, 3.582, 14.56], [7.622, 1.49, 15.435], [0.725, 3.545, 14.668], [7.703, 5.411, 13.83], [9.313, 4.061, 18.32], [2.389, 7.335, 16.011], [7.995, 6.112, 18.27], [9.846, 6.47, 11.936], [6.652, 8.405, 10.041]]}, "structure_after_r2SCAN": {"cell_angstrom": [10.5, 10.5, 29.0], "elements": "O Si O O O O O O Si Si O O O Si O O O Si O O Si O O O Si Si O Si Si Si Si O O O O O O Si Si O Si O Si O O O O O Si Si O O O Si O O O Si O O Si O Si O O Si Si O O O O O Hf O O O Hf O O O O O O O O O Hf O Hf O O O O O O O Hf O O O O O Hf O Hf O O O Hf O Hf Hf Hf O O O Hf O Hf Hf O O O Hf Hf O Hf O Hf O O Hf O O O Hf O Hf Hf Hf O Hf O O Dy O O O O O La La O Dy O O Dy Dy La O O La O O", "tags": "11000011000111110101000110110001100010001001010111000100100101010110100021211122221122221212212211122111121222221212111121122122212211111212211111111111111111111111", "positions_angstrom": [[8.998, 4.011, 11.881], [0.712, 1.208, 9.077], [7.84, 9.416, 5.523], [8.157, 5.403, 7.312], [1.144, 0.239, 5.769], [3.814, 4.537, 5.51], [0.331, 9.95, 12.412], [6.907, 0.679, 9.532], [5.002, 1.686, 6.045], [2.759, 5.348, 6.473], [5.724, 2.92, 5.299], [8.752, 10.455, 13.781], [4.522, 9.832, 9.64], [10.125, 9.584, 13.95], [4.22, 2.586, 12.791], [10.361, 5.402, 14.17], [7.448, 3.324, 8.82], [9.88, 5.088, 11.066], [1.737, 1.59, 7.892], [4.714, 8.114, 11.616], [8.158, 5.497, 5.684], [0.932, 2.723, 5.571], [3.029, 6.828, 5.891], [9.284, 5.161, 9.558], [0.925, 9.466, 10.997], [9.995, 9.21, 8.575], [10.214, 8.761, 10.123], [1.375, 3.136, 11.06], [6.322, 9.556, 6.089], [4.019, 7.942, 6.507], [8.679, 4.283, 8.362], [5.318, 6.006, 9.859], [6.991, 8.196, 18.856], [1.177, 5.092, 6.371], [6.14, 9.698, 7.707], [0.122, 8.522, 5.526], [3.911, 0.385, 11.797], [4.744, 5.787, 8.369], [5.435, 4.437, 5.754], [9.903, 0.354, 8.624], [5.934, 7.21, 10.867], [5.652, 0.36, 5.428], [0.051, 3.935, 6.149], [1.08, 2.564, 12.535], [9.838, 3.474, 7.544], [5.308, 2.434, 10.252], [8.956, 8.503, 7.562], [1.434, 0.274, 10.17], [3.841, 9.382, 11.041], [6.29, 2.132, 8.98], [4.578, 7.365, 7.943], [5.369, 8.294, 5.675], [9.338, 4.465, 5.195], [0.283, 6.705, 13.294], [8.583, 6.984, 5.284], [2.973, 9.179, 6.416], [0.248, 2.449, 10.022], [1.333, 9.26, 6.373], [5.412, 1.902, 7.59], [2.828, 2.685, 10.534], [9.041, 8.372, 5.941], [1.825, 6.895, 13.055], [1.845, 1.586, 6.272], [2.364, 8.735, 11.076], [5.596, 4.886, 7.316], [4.118, 2.056, 11.302], [6.109, 9.745, 9.277], [3.397, 1.702, 5.862], [0.983, 4.685, 10.947], [3.217, 5.222, 8.055], [0.969, 8.95, 7.93], [6.674, 5.241, 5.055], [6.7, 7.922, 23.314], [7.31, 5.724, 16.102], [10.657, 6.184, 23.688], [4.541, 3.498, 17.503], [2.918, 5.887, 17.063], [9.538, 2.688, 20.151], [2.598, 9.68, 23.735], [5.403, 9.671, 23.684], [2.917, 4.425, 21.911], [10.698, 4.436, 21.724], [4.161, 9.732, 20.094], [3.714, 9.627, 14.573], [2.599, 6.174, 23.729], [8.173, 0.926, 21.923], [6.699, 0.923, 23.311], [7.845, 9.676, 23.74], [0.442, 4.259, 19.519], [10.704, 0.927, 21.727], [5.844, 7.796, 14.572], [10.649, 2.687, 23.678], [2.923, 0.925, 21.92], [10.042, 6.153, 19.875], [5.454, 7.917, 21.726], [8.176, 7.93, 21.93], [2.718, 2.729, 17.463], [5.642, 0.87, 14.858], [7.415, 10.007, 16.449], [5.446, 4.422, 21.718], [2.593, 2.679, 23.73], [2.603, 1.941, 15.435], [8.132, 9.728, 18.322], [9.29, 1.027, 18.068], [3.848, 1.085, 14.155], [10.706, 7.941, 21.735], [1.818, 4.297, 16.358], [8.17, 4.431, 21.918], [4.037, 6.174, 22.201], [7.84, 2.676, 23.729], [9.288, 6.18, 22.214], [1.449, 4.428, 23.307], [5.816, 4.426, 16.093], [5.452, 0.918, 21.723], [9.442, 2.538, 14.388], [5.402, 6.167, 23.68], [4.857, 0.9, 19.412], [4.584, 8.894, 17.211], [5.635, 9.351, 15.638], [0.428, 8.042, 19.466], [5.398, 2.675, 23.676], [1.29, 9.872, 19.021], [3.599, 0.936, 17.85], [1.455, 7.93, 23.318], [1.45, 0.929, 23.312], [4.148, 6.15, 20.203], [4.039, 9.675, 22.206], [7.845, 6.173, 23.738], [9.283, 2.68, 22.204], [4.192, 5.363, 15.299], [10.655, 9.688, 23.698], [4.034, 2.676, 22.2], [4.168, 2.66, 20.055], [4.868, 5.957, 17.83], [9.393, 9.706, 20.088], [8.037, 2.718, 18.623], [9.582, 8.228, 17.972], [6.695, 4.424, 23.306], [10.642, 0.863, 19.602], [9.292, 9.68, 22.218], [2.924, 7.928, 21.922], [4.83, 4.5, 19.419], [1.252, 2.349, 18.832], [6.832, 4.286, 19.174], [4.883, 7.898, 19.201], [6.822, 0.917, 18.995], [6.785, 6.478, 11.946], [1.962, 7.33, 18.391], [7.189, 2.874, 16.88], [0.589, 10.052, 15.111], [9.296, 1.733, 12.31], [2.21, 9.448, 16.771], [9.914, 7.964, 13.919], [3.75, 7.17, 14.09], [2.386, 4.579, 18.782], [6.607, 3.686, 14.43], [7.716, 1.521, 15.344], [0.843, 3.495, 14.61], [7.841, 5.534, 13.76], [9.515, 4.166, 18.118], [2.478, 7.352, 15.809], [8.182, 6.223, 18.142], [9.902, 6.487, 11.873], [6.698, 8.422, 10.001]]}, "notes_on_the_results": {"known_limit": "Where our DFT code holds a lanthanide's 4f shell in the core, it uses pslibrary's PAW files with an added f projector. That projector was set by agreement with VASP, so a repeat in VASP isn't wholly independent. "}, "run_times": ["melt and quench of 2 cells with the learned potential PET-MAD, 64 runs (164 atoms): 2,774 to 5,912 s each on 4 vCPUs (AMD EPYC, Intel Xeon).", "r²SCAN relaxation in our DFT code, 128 runs (164 atoms): 111 to 2,070 s each on 16 vCPUs (AMD EPYC, Intel Xeon).", "HSE06 single point in our DFT code, 4 runs (164 atoms): 469 to 1,177 s each on 16 vCPUs (AMD EPYC, Intel Xeon)."]}